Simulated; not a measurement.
{"formula": "TlAgTcCl6", "space_group": "P-31c", "property": "effective masses", "method": {"name": "r²SCAN+rVV10 without spin–orbit coupling or phonons, as the bare bands' conductivity masses, averaged over each edge's carriers at 300 K", "program": "The DFT code and BoltzTraP2 26.3.1"}, "notes": ["A carrier's mass is the harmonic mean over directions.", "The distance to the next band is the least at one k-point, among the states within 0.1 eV of the edge.", "The masses are averaged over magnetic domains.", "Spin–orbit coupling on its heavy atoms can change the masses markedly.", "The moments are held in their order, which a real crystal may have lost at 300 K. Another order, even of nearly the same energy, can halve or double a heavy mass.", "The remaining notes are on the crystal's structure and ground state.", "Without a U, the gap in r²SCAN+rVV10 of a compound with moments on an open d shell can be several times too narrow.", "r²SCAN+rVV10 can choose the wrong magnetic order, or give one to a crystal that really has none."], "caution": "Some of these results are doubtful; see the notes after them.", "values": {"electron_mass_mₑ": 5.2, "electron_masses_by_direction_mₑ": {"in the ab plane": 4.3, "along c": 9.3}, "electron_density_of_states_mass_mₑ": 6.5, "effective_density_of_conduction_states_at_300_K_per_cm3": 4.1e+20, "distance_to_the_next_conduction_band_of_its_spin_eV": 0.0, "hole_mass_mₑ": 4.4, "hole_masses_by_direction_mₑ": {"in the ab plane": 4.5, "along c": 4.2}, "hole_density_of_states_mass_mₑ": 4.6, "effective_density_of_valence_states_at_300_K_per_cm3": 2.5e+20, "distance_to_the_next_valence_band_of_its_spin_eV": 0.0}, "structure": {"cell": {"a": 6.785, "c": 12.601}, "sites": [["Tl", "2b", 0, 0, 0], ["Ag", "2c", "1/3", "2/3", 0.25], ["Tc", "2d", "2/3", "1/3", 0.25], ["Cl", "12i", 0.0406, 0.3934, 0.641]], "relaxed_in": "r²SCAN+rVV10", "starting_structure": "a calculated one from the Alexandria database"}, "ground_state": {"method": "r²SCAN+rVV10", "program": "dft", "energy_above_hull_meV_per_atom": 65, "magnetic_order": "antiferromagnetic"}, "notes_on_the_results": {"notes": ["The gap of these bands, 1.34 eV, is well under HSE06's, 2.27, so their edges may be other states than the real ones, or have other shapes.", "The magnetic cell is twice as large as the crystal's primitive cell. That folds the bands, so the next band can be the same one, brought from another wavevector."], "on_the_method": {"known_error": "We have no test on magnets or on bands as narrow as its electrons' and holes', whose masses depend strongly on the functional, and whose real carriers often hop as small polarons."}}, "run_times": {"this_property": ["r²SCAN+rVV10 single point with band energies, 9 runs (36 atoms, 54 k-points, spin-polarised): from 57 s (bands at 2 k-points) to 10 min (bands at 171 k-points) on 16 vCPUs (Intel Xeon), summing to 35 min.", "BoltzTraP2, band interpolation and Boltzmann transport (36 atoms, 32 bands, 319 irreducible k-points): 11 s on 4 vCPUs (AMD EPYC).", "Together these used 9.3 vCPU-hours."]}}